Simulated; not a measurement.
{"film": "amorphous In–Zn oxide (In:Zn = 1:3)", "defect": "one H in an oxygen vacancy", "method": "Plane-wave PAW DFT in VASP 6.6.1, with the potentials In_d, Ga_d_GW, Zn, O and H, at 450 eV, in a periodic amorphous cell of about 72 metal atoms, made self-consistent at the one k-point (¼, ¼, ¼). Each run begins with a rough one in PBEsol, which in a charged cell gives a BRMIX warning, as it starts from neutral atoms. Every run is a single point at a structure that r²SCAN relaxed in our DFT code, in a cell that a learned potential had quenched. A defect's structure is a minimum from a search about one site. It needn't be the lowest there, nor its charge the stable one. The cell has one defect for about 100 O, and a uniform background cancels any charge. Its O are matched to the perfect film's by the least movement, which also names any vacant site, and a distance from the defect is from the nearest of that site and its H. r²SCAN and LAK are meta-GGAs, and HSE06 is a screened hybrid. A shift is a core electron's binding energy, as XPS sees it, less its element's mean in the perfect cell. An initial-state shift has no hole, and is that of the depth of r²SCAN's 1s level, for the metals too. A shift with the hole comes from the cost in total energy of taking an electron from one atom's O 1s, In 3d, Ga 2p or Zn 2p shell and out of the cell, while the valence electrons relax, without spin, and the atoms and the other core electrons are held. That cost less the 1s level's depth is set against its mean over eight O, or two atoms of that metal, drawn at random from the perfect cell, and the difference is added to the initial-state shift. A defect's cell is aligned with the perfect one on the levels of the half of the atoms that lie furthest from the defect. The atoms described are any hydroxyl's O, the nearest metal to any H on metal and, where electrons are trapped, the nearby metal or pair of metals whose spheres gain most s electrons in r²SCAN. Beside an H, those must also match the metals that hold the electrons in our DFT code. If that leaves no O or no metal, the most changed one is added, which is that within 4 Å whose 1s level the defect moves most, up or down. In, Ga and Zn count as bonded to O within 2.65, 2.35 and 2.5 Å, and to H within 2.45, 2.2 and 2.25, and H to O within 1.3.", "film's_making": "The film is modelled by 7 cubic, periodic and stoichiometric cells of 153 atoms, with no surface and no hydrogen of their own. A learned potential cooled each from a melt, at 30 K/ps from 1,900 to 700 K, at no pressure. Most compositions were cooled more slowly, but those like this one then tend to crystallise. 3 more of this film's cells were dropped for beginning to crystallise. r²SCAN relaxed the cells to zero pressure, though a cube keeps a shear stress of about 1 GPa, and aged them: it put a vacancy (neutral, and +2) or a proton at each O, or a hydride beside each metal atom, relaxed, undid that and relaxed again, and kept any form that was over 0.04 eV lower with no O–O or metal–metal bond. A wider search can still find lower ones. A sputtered or ALD film isn't made so, and its structure may differ.", "known_errors": "An initial-state shift can have the wrong sign beside a defect: in our first 450 or so defects, r²SCAN's hole added 0.4 to 1.0 eV at a hydroxyl, and took 0.3 to 1.0 eV from a metal with trapped electrons, 0.2 ± 0.1 from a hydride's metal and 0.1 ± 0.2 from an O beside a vacancy. Beside a charged defect that was alone, with no free carriers, the shifts would be roughly 0.2 eV higher for each positive charge and lower for each negative one, which can be 100% of them, and that isn't added. The few drawn atoms leave the zero of the shifts with a hole unsure by about 0.04 eV, or 8% of a shift of 0.5 eV. In five defects' cells, a cutoff of 600 eV or four k-points moved r²SCAN's shifts by at most 0.01 eV, or 2% of their mean size. Between gases, such shifts were within about 5% of those of PySCF with all electrons, though each metal had only two or three gases. No larger cell was tried, and no second code has repeated a film.", "lab_check": "Against hydroxyls' measured O 1s shifts in eight crystalline hydroxides and oxyhydroxides, r²SCAN's were 14% (0.16 eV) off on average, mostly too small, which passes our bar of 25%. LAK's and HSE06's were 12% off. In amorphous InGaZnO₄, ZnGa₂O₄ and ZnAl₂O₄, seven separations of O 1s from a metal's line, less the same in that metal's own oxide, were 92% (0.23 eV) off in r²SCAN, which misses that bar, though the sources themselves scatter by 0.1 to 0.3 eV. The shifts of metal–metal bonds in GaSe and InSe had the right sign and were 33% too small, but are too few for a test. No shift at a vacancy or a hydride was checked.", "series": "XPS shifts: single H atoms in oxygen vacancies in amorphous In–Zn oxide (In:Zn = 1:3)", "cell": {"name": "cell 5, site 138", "atoms_with_no_defect": "In18 Zn54 O81", "side_Å": 12.4, "film's_density_g/cm³": 6.03}, "charge": "−1", "hydrogen_is": "H on metal", "metals_about_the_vacant_site_in_the_perfect_film": "In3Zn", "atoms_within_4_Å_of_the_defect_or_described_below,_by_their_numbers_in_this_cell,_xyz_in_Å": "the vacant site: -0.45 0.82 -1.52; H 152: 0.00 0.00 0.00; In 1: -1.20 -1.21 0.29; Zn 35: -0.39 0.62 -3.30; In 10: 1.05 1.94 -1.40; Zn 25: -1.86 2.28 -1.51; O 109: -2.84 0.93 -0.44; In 12: 0.15 1.26 2.45; O 106: 0.87 -0.87 -3.31; O 142: 2.64 1.15 -0.26; O 147: 1.38 -0.41 2.53; O 104: -0.80 2.55 1.17; O 73: -0.60 -2.11 2.05; O 90: -1.96 -0.34 -4.06; O 123: -1.83 -2.18 -1.55; O 101: 0.63 -3.16 -0.50; O 91: -1.83 0.41 2.73; O 87: -2.64 2.59 -3.29; O 146: 0.06 2.19 -4.52; Zn 55: 1.27 -2.44 1.95; O 80: -1.51 4.27 -1.15; In 16: 0.06 -2.67 -2.52; In 11: -2.82 1.90 1.47; O 139: -3.15 -1.77 0.91; O 127: 2.48 2.82 -2.92; O 120: 1.61 3.84 -0.39; Zn 52: -0.20 4.17 0.33", "about_this_form": ["A wider search in r²SCAN has since found a lower form at this site and charge.", "In r²SCAN this form's highest filled level lies over the conduction edge or within 0.3 eV of it, so in a larger cell the band may take its electrons.", "Its H is bonded as at charge +1, and metals nearby trap the two further electrons. Except in Ga-rich films with no In, such forms nearly always lie over their site's form at +1 in HSE06, even with the Fermi level at the conduction edge.", "The film doesn't go back once this defect is undone, so its changes include a lasting rearrangement."], "atoms": [{"line": "O 1s of atom 73", "is": "the most changed O within 4 Å", "neighbours_(and_how_many_O_each_metal_has)": "Zn at 1.91 Å (4 O), Zn at 2.02 Å (5 O), In at 2.07 Å (3 O)", "from_the_defect_Å": 3.0, "in_the_perfect_film": "In at 2.08 Å (5 O), In at 2.11 Å (5 O), Zn at 2.15 Å (4 O), In at 2.35 Å (6 O)", "moved_from_there_Å": 2.16, "initial-state_shift_in_r²SCAN_eV": -1.51, "of_which_the_change_from_the_perfect_film_eV": -1.56, "shift_with_the_hole_eV": {"r²SCAN": -1.67, "LAK": -1.73, "HSE06": -1.73}}, {"line": "In 3d of atom 1", "is": "the nearest metal to an H on metal", "neighbours": "O at 2.07, 2.12 and 2.17 Å; H at 1.73 Å; nearest metal Zn at 3.23 Å", "from_the_defect_Å": 1.73, "in_the_perfect_film": "O at 2.08, 2.08, 2.14, 2.17 and 2.24 Å; nearest metal In at 3.06 Å", "moved_from_there_Å": 0.89, "initial-state_shift_in_r²SCAN_eV": -0.17, "of_which_the_change_from_the_perfect_film_eV": -0.15, "shift_with_the_hole_eV": {"r²SCAN": -0.36, "LAK": -0.37, "HSE06": -0.43}}, {"line": "In 3d of atom 10", "is": "a metal with a share of the trapped electrons", "neighbours": "O at 2.11, 2.22 and 2.27 Å; nearest metal Zn at 2.72 Å", "from_the_defect_Å": 1.88, "in_the_perfect_film": "O at 2.08, 2.11, 2.13, 2.19 and 2.22 Å; nearest metal In at 3.06 Å", "moved_from_there_Å": 2.32, "s_electrons_gained_in_r²SCAN": 0.2, "initial-state_shift_in_r²SCAN_eV": 0.52, "of_which_the_change_from_the_perfect_film_eV": 0.46, "shift_with_the_hole_eV": {"r²SCAN": -0.03, "LAK": -0.02, "HSE06": -0.05}}], "other_atoms_within_4_Å": {"columns": "the atom (and its neighbours), its distance from the defect in Å, its initial-state shift in r²SCAN, and the change in that from the perfect film, in eV", "rows": ["Zn 35 (3 O, was 4 O) 1.80 0.68 0.80", "Zn 25 (3 O, was 4 O) 2.02 0.57 0.53", "O 109 (In2Zn, was In3Zn) 2.62 -0.31 -0.40", "In 12 (5 O, was 6 O) 2.76 0.06 0.07", "O 106 (InZn2, was In2Zn2) 2.80 -0.19 -0.36", "O 142 (In2Zn, was In2Zn2) 2.89 -0.37 -0.33", "O 147 (In2Zn2) 2.91 -0.05 0.19", "O 104 (In2Zn) 2.92 -0.27 0.01", "O 90 (Zn4) 3.17 0.01 0.15", "O 123 (In2Zn2) 3.24 -0.20 -0.05", "O 101 (In2Zn) 3.26 -0.24 0.22", "O 91 (In2Zn2) 3.31 -0.23 -0.18", "O 87 (Zn4) 3.32 0.09 0.08", "O 146 (Zn4) 3.33 0.12 -0.11", "Zn 55 (4 O) 3.37 -0.05 -0.25", "O 80 (InZn3) 3.62 -0.08 -0.05", "In 16 (5 O) 3.67 -0.07 0.07", "In 11 (6 O) 3.70 0.05 -0.09", "O 139 (In2Zn2) 3.73 -0.15 -0.19", "O 127 (In2Zn2, was InZn2) 3.82 0.26 0.50", "O 120 (InZn3, was Zn4) 3.83 0.10 0.47", "Zn 52 (4 O) 3.83 -0.28 0.04"]}, "initial-state_shifts_in_r²SCAN_of_the_cell's_80_O": {"mean_change_from_the_perfect_film_of_the_16_within_4_Å_eV": -0.1, "greatest_eV": {"here": 0.79, "at_the_same_sites_in_the_perfect_film": 0.92}, "number_over_+0.8_eV": {"here": 0, "at_the_same_sites_in_the_perfect_film": 1}}, "rough_addition_to_the_shifts_beside_the_defect_if_it_were_alone,_with_no_background_or_free_carriers,_as_a_point_charge_in_the_film's_calculated_static_permittivity_eV": -0.2, "mean_seconds_for_one_hole_on_16_vCPUs,_with_the_last_two_starting_from_r²SCAN's_orbitals": {"the start in PBEsol": 179, "r²SCAN": 265, "LAK": 339, "HSE06": 1829}, "run_times": ["r²SCAN ground state, with core levels and field gradients, in VASP, 2 runs (153 atoms): 424 to 571 s each on 16 vCPUs (AMD EPYC).", "single points with a core hole in r²SCAN, then LAK, then HSE06, in VASP, 3 runs (153 atoms): 2,514 to 2,664 s each on 16 vCPUs (AMD EPYC, Intel Xeon).", "LAK ground state, with core levels and field gradients, in VASP (153 atoms): 483 s on 16 vCPUs (Intel Xeon).", "HSE06 ground state, with core levels and field gradients, in VASP (153 atoms): 1,722 s on 16 vCPUs (Intel Xeon)."]}